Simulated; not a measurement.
{"formula": "C13H14N2O2", "space_group": "P-1", "property": "relaxed structure and formation energy", "method": {"name": "r²SCAN+rVV10", "program": "dft", "known_error": "On molecular and organic crystals with hydrogen in our tests, none with a Hubbard U, it put 14 formation energies 0.1 eV per atom below their measured enthalpies, and made volumes 5% too small, on average. Its competing phases and elements may have used any of our builds. Put on one zero, their energies agreed within 0.13 meV per atom in nine of ten, but about one magnetic run in fifty ended in another state."}, "notes": ["The hull is built from a list of measured and predicted phases of these elements, in the same method. Most of those were relaxed by a learned potential and then loosely by DFT, which in a few left the potential's cell as it was.", "The formation energy leaves out zero-point energy, which matters with so much hydrogen, and in our tests those of compounds rich in N–H bonds lay 0.06 to 0.19 eV per atom below their measured enthalpies.", "The cohesive energy is relative to free atoms, and not to free molecules.", "An organic compound can lie far above the hull and still keep, since its bonds change only over high barriers.", "The groups are judged by their atoms' distances, and leave out bonds to metals.", "A label such as C1 counts that element's sites, in the structure's order.", "The formation energy is relative to graphite, H₂ molecules, O₂ molecules and N₂ molecules.", "Our list of phases has no other structure of this formula, so none was compared."], "caution": "Some of these results are doubtful; see the notes after them.", "structure": {"cell": {"a": 5.028, "b": 8.97, "c": 12.753, "alpha": 76.73, "beta": 82.82, "gamma": 79.6}, "sites": [["C", "2i", 0.0355, 0.3417, 0.2576], ["C", "2i", 0.072, 0.442, 0.1586], ["C", "2i", 0.1305, 0.435, 0.8767], ["C", "2i", 0.1684, 0.2587, 0.6115], ["C", "2i", 0.207, 0.6361, 0.6767], ["C", "2i", 0.2607, 0.9957, 0.7397], ["C", "2i", 0.2567, 0.8707, 0.9364], ["C", "2i", 0.3092, 0.3402, 0.5151], ["C", "2i", 0.3461, 1.0028, 0.8486], ["C", "2i", 0.3704, 0.4137, 0.8111], ["C", "2i", 0.4101, 0.5126, 0.7115], ["C", "2i", 0.4314, 0.8966, 0.4166], ["C", "2i", 0.4492, 0.7506, 0.5041], ["H", "2i", 0.0404, 0.0046, 0.743], ["H", "2i", 0.0358, 0.8786, 0.9438], ["H", "2i", 0.0845, 0.8357, 0.5659], ["H", "2i", 0.0998, 0.3573, 0.9543], ["H", "2i", 0.1922, 0.2456, 0.2856], ["H", "2i", 0.2615, 0.4252, 0.1089], ["H", "2i", 0.2229, 0.4531, 0.4722], ["H", "2i", 0.2557, 0.1147, 0.8679], ["H", "2i", 0.3173, 0.8733, 1.0151], ["H", "2i", 0.3514, 0.885, 0.7189], ["H", "2i", 0.3426, 0.7576, 0.918], ["H", "2i", 0.4, 0.5085, 0.3358], ["H", "2i", 0.4331, 0.003, 0.1575], ["H", "2i", 0.467, 0.6803, 0.1637], ["O", "2i", 0.0569, 0.7062, 0.3451], ["O", "2i", 0.2492, 0.0077, 0.4108], ["N", "2i", 0.2373, 0.7436, 0.5792], ["N", "2i", 0.3394, 0.1172, 0.6513]], "relaxed_in": "r²SCAN+rVV10", "before_relaxation": {"source": "a measured one from the Crystallography Open Database", "space_group": "P-1", "cell": {"a": 5.186, "b": 9.366, "c": 13.247, "alpha": 73.44, "beta": 81.55, "gamma": 77.43}, "sites": [["C", "2i", 0.0168, 0.3485, 0.2589], ["C", "2i", 0.0518, 0.4497, 0.1622], ["C", "2i", 0.1457, 0.4287, 0.8727], ["C", "2i", 0.1751, 0.2557, 0.6067], ["C", "2i", 0.2174, 0.633, 0.6776], ["C", "2i", 0.2684, 0.9952, 0.7371], ["C", "2i", 0.2818, 0.8677, 0.9282], ["C", "2i", 0.3137, 0.3359, 0.5119], ["C", "2i", 0.3584, 0.9945, 0.8382], ["C", "2i", 0.3755, 0.4111, 0.8093], ["C", "2i", 0.4152, 0.5106, 0.7117], ["C", "2i", 0.4327, 0.8975, 0.4194], ["C", "2i", 0.4522, 0.7518, 0.5062], ["H", "2i", 0.0767, 0.008, 0.7424], ["H", "2i", 0.0924, 0.8767, 0.9359], ["H", "2i", 0.0999, 0.8219, 0.5665], ["H", "2i", 0.1231, 0.3609, 0.9386], ["H", "2i", 0.151, 0.2665, 0.2821], ["H", "2i", 0.2114, 0.4364, 0.1206], ["H", "2i", 0.2509, 0.4321, 0.4702], ["H", "2i", 0.2762, 0.0899, 0.8541], ["H", "2i", 0.3404, 0.8695, 0.9932], ["H", "2i", 0.3466, 0.9004, 0.7195], ["H", "2i", 0.363, 0.7739, 0.9115], ["H", "2i", 0.4266, 0.5034, 0.3307], ["H", "2i", 0.4503, 0.014, 0.1705], ["H", "2i", 0.491, 0.6714, 0.1676], ["O", "2i", 0.0432, 0.7086, 0.3508], ["O", "2i", 0.2523, 0.006, 0.4126], ["N", "2i", 0.2453, 0.7435, 0.5807], ["N", "2i", 0.3425, 0.1148, 0.6465]]}}, "values": {"formation_energy_eV_per_atom": -0.185, "energy_above_hull_meV_per_atom": 161, "cohesive_energy_eV_per_atom": 4.97, "band_gap_eV": 1.82, "gap_is_direct": true, "least_direct_gap_eV": 1.82, "density_g_per_cm3": 1.39, "volume_Å3_per_atom": 8.85, "magnetic_order": "none", "covalent_groups_of_non_metals_per_formula_unit": {"C13H14N2O2": 1}, "dimensions_of_bonding": 0, "is_polar": false, "nearest_neighbours_Å": {"H–N": 1.02, "C–H": 1.07, "C–O": 1.22, "C–N": 1.34}, "neighbours": {"C1, C2, C3, C8, C10 and C11": "1 H at 1.07 to 1.08 Å and 2 C at 1.36 to 1.45 Å (C–C–C 108 to 121°)", "C4 and C12": "1 O at 1.22 Å, 1 N at 1.36 to 1.42 Å and 1 C at 1.45 to 1.51 Å", "C5 and C13": "2 C at 1.36 to 1.51 Å and 1 N at 1.34 to 1.40 Å", "C6": "2 H at 1.09 Å (108° apart), 1 N at 1.45 Å and 1 C at 1.52 Å (N–C–C 114°)", "C7": "3 H at 1.09 Å and 1 C at 1.52 Å", "C9": "2 H at 1.09 and 1.10 Å (107° apart) and 2 C at 1.52 Å (C–C–C 110°)", "H1, H2, H4, H5, H6, H7, H8, H9, H10, H11, H12, H13 and H14": "1 C at 1.07 to 1.10 Å", "H3": "1 N at 1.02 Å, facing 1 O at 2.02 Å (N–H···O 162°)", "O1 and O2": "1 C at 1.22 Å", "N1": "1 H at 1.02 Å and 2 C at 1.34 and 1.40 Å (C–N–C 129°)", "N2": "3 C (1 at 1.36, 1 at 1.42 and 1 at 1.45 Å)"}, "lowest_mixture_of_other_formulas": [{"formula": "NH3·H2O", "space_group": "Pbca", "share_of_atoms": 0.452, "formation_energy_eV_per_atom": -0.675}, {"formula": "C", "share_of_atoms": 0.387}, {"formula": "CH4", "space_group": "I-43m", "share_of_atoms": 0.161, "formation_energy_eV_per_atom": -0.258, "structure_is_from": "the Materials Project"}], "energy_above_that_mixture_meV_per_atom": 161}, "measured": ["Measured at 296 K: a = 5.186 Å, b = 9.366 Å, c = 13.247 Å, α = 73.44°, β = 81.55° and γ = 77.43° (Imoto et al., RSC Adv., 2015; COD 7223062). The relaxed volume is 8.5% smaller. In the measured cell, the relaxed fractional coordinates put every atom but H within 0.18 Å of its measured place, and every H within 0.33 Å. A measured place of H is often rough, above all where it was found with X-rays, which hardly see H and put it too near the atom that it is bonded to."], "notes_on_the_results": {"notes": ["DFT reaches this structure both by itself and after a learned potential has taken the relaxation's first steps. No distortion of lower symmetry was looked for, except any that an order of spins or orbitals brings, so the crystal may be unstable against one.", "Its volume ends 8% smaller than in the measured structure from which it began. The calculation leaves out thermal and zero-point expansion.", "The strongest bonds, judged by their lengths, form separate C₁₃H₁₄O₂N₂ groups, and the shortest contact between those is H–O at 2.02 Å. Between atoms other than H it is O–N at 3.01 Å.", "No moments survive from a start with parallel spins.", "The band gap is direct, at the zone-boundary point k = (0.5, 0, 0.5). Here k is in the reciprocal axes of the conventional cell.", "In our tests on crystals of molecules, so narrow a gap in r²SCAN+rVV10 was typically 25 to 40% narrower than HSE06's, which may itself be too narrow."]}, "run_times": {"relaxation_and_ground_state": ["The learned potential PET-MAD, first guess at the structure, which DFT may not use (62 atoms): 41 s on 4 vCPUs (AMD EPYC).", "r²SCAN+rVV10 single point, 2 runs (62 atoms, 24 k-points, spin-polarised): 23 to 34 s each on 16 vCPUs (Intel Xeon).", "r²SCAN+rVV10 relaxation, 5 runs (62 atoms): from 17 s (16 k-points, 2 steps) to 53 s (80 k-points, 2 steps) on 16 vCPUs (Intel Xeon), summing to 2.6 min.", "r²SCAN+rVV10 single point with band energies, 3 runs (62 atoms, 24 k-points): from 21 s (bands at 30 k-points) to 52 s (bands at 81 k-points) on 16 vCPUs (Intel Xeon), summing to 1.7 min.", "Together these used 87 vCPU-minutes."]}}